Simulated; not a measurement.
{"formula": "FeCo2Pt3", "space_group": "Cmmm", "property": "magnetocrystalline anisotropy and orbital moments", "method": {"name": "r²SCAN with spin–orbit coupling, in the projected form, by second variation, summed by tetrahedra", "program": "dft", "known_error": "On 20 ferromagnetic metals in our tests, given their measured structures and orders, it had the measured easy direction for 16 and the anisotropy constant within a factor of two for 10, but another order can reverse its sign. r²SCAN has no unique form for spins that can tilt. On 60 random magnets with small cells, in the DFT code but with smearing, older PAW data and coarser k-meshes, the spin–orbit part in its multicollinear form, which we trust less, differed from the projected form's by a median of 21%, and had the other sign for 6. In the projected form, second variation came within 10% of self-consistent runs for 56 of the 58 of those that had both."}, "notes": ["The anisotropy field is 2K/M, the magnetic hardness is √(K/μ₀M²), and the bound on the energy product is for a coercivity as large as that field.", "With so heavy an element, second variation can be a third off a self-consistent result.", "The anisotropy is for 0 K, and includes the dipolar energy. We haven't tested the orbital moments against measurements.", "An element's sites are numbered as they come in the structure.", "The remaining notes are on the crystal's structure and ground state.", "r²SCAN puts the magnetic metals Cr, Fe and Co too low in energy beside many of their compounds, so one that has been made can seem unstable, most of all where that element is among its competing phases.", "r²SCAN can give a metal moments that are too large, or that the real one lacks, and can choose the wrong order."], "structure": {"cell": {"a": 3.864, "b": 11.386, "c": 7.427}, "sites": [["Fe", "4i", 0, 0.3445, 0], ["Co", "2a", 0, 0, 0], ["Co", "2d", 0, 0, 0.5], ["Co", "4j", 0, 0.3264, 0.5], ["Pt", "4l", 0, 0.5, 0.26], ["Pt", "8n", 0, 0.1669, 0.2446]], "relaxed_in": "r²SCAN", "starting_structure": "a calculated one from the Alexandria database"}, "values": {"anisotropy_constant_MJ_per_m3": 1.88, "anisotropy_energy_meV_per_magnetic_atom": 0.32, "easy_axis": "c", "hard_axis": "b", "direction_is_clear_of_the_k_point_error": true, "anisotropy_field_T": 3.8, "magnetic_hardness_parameter": 1.25, "bound_on_the_energy_product_kJ_per_m3": 302, "spin_magnetisation_T": 1.23, "orbital_moments_μB": {"spins along c": {"Fe": 0.071, "Co1": 0.076, "Co2": 0.1, "Co3": 0.096, "Pt1": 0.081, "Pt2": 0.084}, "spins along a": {"Fe": 0.076, "Co1": 0.056, "Co2": 0.091, "Co3": 0.106, "Pt1": 0.087, "Pt2": 0.091}}}, "ground_state": {"method": "r²SCAN", "program": "dft", "energy_above_hull_meV_per_atom": 20, "magnetic_order": "ferromagnetic"}, "notes_on_the_results": {"notes": ["Spin–orbit coupling is added to the collinear state by second variation. In r²SCAN the spin moments within atomic spheres are Fe 3.39, Co1 2.15, Co2 2.21, Co3 2.23, Pt1 0.40, Pt2 0.40 μB. The magnetic atoms are taken to be those of Fe, Co1, Co2 and Co3.", "The easiest direction is c. Spins along a cost 0.319 meV per magnetic atom more, and along b, the hardest, 0.876. The barrier between the first two is K = 1.88 MJ/m³, to within about 0.11 from the k-points and how they are summed.", "In meV per magnetic atom, the energy along a less that along c is made of +0.365 from spin–orbit coupling in second variation with smearing, −0.018 from removing the smearing and −0.028 from the dipolar fields between the atoms (without a sample's shape). Half the change in each element's spin–orbit energy is Fe −0.171, Co −0.288, Pt +0.674. That splits what two elements cause together equally between them, and would add up to the first part if second order were exact. Here the shares add up to +0.215, which is far from it, so they are at best a rough guide to which element causes the anisotropy.", "Orbital moments are means over a site's atoms, projected on orthogonalised (Löwdin) atomic orbitals, in second variation, and positive where parallel to the atom's spin.", "The dipolar part is summed over the spin density of the run without spin–orbit coupling. It leaves out each atom's field on itself, taking an atom to be all the points that lie nearest to it. With touching spheres as the atoms, it would be −0.027 meV per magnetic atom, in place of −0.028.", "In its projected form, r²SCAN sees the spin density only along the direction that is being tested, so a tilt of the spins away from that direction has no exchange field.", "The finest k-mesh has 8,100 points. The directions' energies are summed on it by tetrahedra, which have no smearing but converge more slowly with the k-mesh. The density, the spin and orbital moments and the elements' shares have a Gaussian smearing of 0.1 eV. The PAW data and the cutoff, of 627 eV, are the defaults of the DFT code."]}, "run_times": {"this_property": ["r²SCAN single point (12 atoms, 300 k-points, spin-polarised): 75 s on 8 vCPUs (Intel Xeon).", "NumPy and SciPy, dipolar sum over the spin density: 9 s on 8 vCPUs (Intel Xeon).", "r²SCAN single point with force-theorem magnetic anisotropy, continued from the converged state, 2 runs (12 atoms, 300 k-points, spin-polarised): 7.5 min (2,400-point k-mesh for the non-self-consistent bands) and 14 min (8,100-point k-mesh for the non-self-consistent bands) on 8 vCPUs (Intel Xeon).", "Together these used 3.1 vCPU-hours."]}}